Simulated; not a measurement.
{"formula": "LiTlScBr5", "space_group": "C2/c", "property": "electric field gradients and quadrupole couplings", "method": {"name": "r²SCAN+rVV10", "program": "dft", "known_error": "In our tests on 74 crystals, 83 quadrupole couplings of various elements lay typically 10% from the measured ones, and within 25% four times in five, though small ones can be far off."}, "notes": ["The gradients are for atoms at rest. Vzz is the tensor's principal value of largest size. A coupling is the size of eQVzz/h, for the isotope's tabulated quadrupole moment Q (Stone, IAEA, INDC(NDS)-0833, 2021). A site's number counts its element's sites in the structure's order.", "Spin–orbit coupling is left out, which can move the gradients at and beside Tl. In our tests it moved some heavy elements' by next to nothing, and Bi's in Bi₂Se₃ by over half.", "We haven't compared a gradient at Tl with measurement, so the known error doesn't cover it.", "The remaining notes are on the crystal's structure and ground state.", "The gap of a halide in r²SCAN+rVV10 is typically 25 to 35% too narrow, by our tests."], "values": {"sites": {"Li": {"Vzz_1e21_V_per_m2": 0.036, "asymmetry": 0.7, "isotope": "7Li", "quadrupole_coupling_size_MHz": 0.035, "highest_NQR_line_MHz": 0.019}, "Tl": {"Vzz_1e21_V_per_m2": 13.2, "asymmetry": 0.6}, "Sc": {"Vzz_1e21_V_per_m2": 1.34, "asymmetry": 0.6, "isotope": "45Sc", "quadrupole_coupling_size_MHz": 7.11, "highest_NQR_line_MHz": 1.47}, "Br1": {"Vzz_1e21_V_per_m2": 16.0, "asymmetry": 0.72, "Vzz_axis": "along c", "isotope": "79Br", "quadrupole_coupling_size_MHz": 119, "highest_NQR_line_MHz": 64.7}, "Br2": {"Vzz_1e21_V_per_m2": 11.3, "asymmetry": 0.31, "Vzz_axis": "towards a neighbouring Sc", "isotope": "79Br", "quadrupole_coupling_size_MHz": 84.0, "highest_NQR_line_MHz": 42.7}, "Br3": {"Vzz_1e21_V_per_m2": 11.6, "asymmetry": 0.31, "Vzz_axis": "towards a neighbouring Sc", "isotope": "79Br", "quadrupole_coupling_size_MHz": 86.8, "highest_NQR_line_MHz": 44.1}}}, "structure": {"cell": {"a": 8.677, "b": 12.059, "c": 9.827, "beta": 109.5}, "sites": [["Li", "4e", 0, 0.3163, 0.25], ["Tl", "4e", 0, 0.6407, 0.25], ["Sc", "4a", 0, 0, 0], ["Br", "4e", 0, 0.9176, 0.25], ["Br", "8f", 0.1146, 0.1952, 0.1051], ["Br", "8f", 0.1962, 0.43, 0.4537]], "relaxed_in": "r²SCAN+rVV10", "starting_structure": "a calculated one from the Alexandria database"}, "ground_state": {"method": "r²SCAN+rVV10", "program": "dft", "energy_above_hull_meV_per_atom": 43, "magnetic_order": "none"}, "notes_on_the_results": {"notes": ["By Löwdin's projections, Br1's p orbital along the axis of Vzz holds 1.72 electrons, and the two across it 1.85 each on average; Br2's p orbital along the axis of Vzz holds 1.78 electrons, and the two across it 1.86 each on average; Br3's p orbital along the axis of Vzz holds 1.77 electrons, and the two across it 1.87 each on average. These counts move charge from anions to cations, so they compare only between sites with like neighbours, and to about 0.03 electron. In our tests an imbalance of under 0.2 electron followed the gradient poorly."]}, "run_times": {"this_property": ["r²SCAN+rVV10 single point with electric field gradients (16 atoms, 96 k-points): 14 s on 16 vCPUs (Intel Xeon).", "r²SCAN+rVV10 single point (16 atoms, 96 k-points): 20 s on 16 vCPUs (Intel Xeon).", "Together these used 9.1 vCPU-minutes."]}}